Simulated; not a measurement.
{"formula": "NiCu6", "space_group": "R-3m", "property": "optical response and colour of a metal", "method": {"name": "r²SCAN", "program": "dft", "known_error": "In our tests on 21 metals, its reflectance near 633 nm missed the measured one by 4 percentage points in the median, but by 19 to 28 in copper, TiN and AuAl₂, and in an earlier test by 38 in VN."}, "notes": ["The spectrum is that of independent particles, without local fields or spin–orbit coupling. The free electrons' damping isn't calculated, but taken as 0.1 eV. The transitions between bands are smeared by 0.1 eV, and their lifetimes, which would smooth peaks and dips, are left out.", "A reflectance is a flat surface's at normal incidence, and the colour is that of its mirror reflection in daylight. They and ε are means over polarisations. The film is free-standing and has that mean ε, and the sunlight is AM1.5G. The sphere is far smaller than the wavelength, and a value for a range is a mean over photon energy.", "r²SCAN puts the filled d bands of Cu too high, so any transitions from them begin too low, in a true metal by some tenths of an eV.", "The lowest plasmon is taken as the first energy at which ε₁ rises through zero with an ε₂ under 2, or under 5 if that zero is sharp."], "structure": {"cell": {"a": 3.998, "c": 17.146}, "sites": [["Ni", "3a", 0, 0, 0], ["Cu", "6c", 0, 0, 0.1424], ["Cu", "6c", 0, 0, 0.2856], ["Cu", "6c", 0, 0, 0.4274]], "relaxed_in": "r²SCAN", "starting_structure": "a calculated one from the Alexandria database"}, "values": {"unscreened_plasma_energy_of_free_electrons_eV": 6.88, "least_unscreened_plasma_energy_over_polarisations_eV": 6.61, "polarisation_of_plasmon_and_onset": "none, as they are those of the mean ε", "lowest_plasmon_eV": null, "interband_onset_eV": null, "reflectance_percent": {"450 nm": 62, "550 nm": 68, "633 nm": 72, "650 nm": 72}, "permittivity_at_633_nm": {"ε1": -14, "ε2": 14}, "interband_ε2": {"0.5 eV": 66, "0.75 eV": 27, "1 eV": 23, "1.25 eV": 23, "1.5 eV": 20, "2 eV": 13, "3 eV": 7.2, "5 eV": 5.3}, "plasmonic_quality_−ε1/ε2_at_633_nm": 0.98, "colour_CIELAB": {"L*": 86, "a*": 0, "b*": 5, "C*": 5}, "sunlight_absorbed_by_an_opaque_piece_percent": 26, "daylight_through_a_10_nm_film_percent": 30, "width_of_hyperbolic_range_eV": 0.0, "absorption_of_a_small_sphere_in_water_um2_per_um3": {"400 to 700 nm": 22, "700 to 1350 nm": 3.5}, "mean_interband_ε2_from_800_to_2500_nm": 28}, "ground_state": {"method": "r²SCAN", "program": "dft", "energy_above_hull_meV_per_atom": 50, "magnetic_order": "none"}, "notes_on_the_results": {"notes": ["The free electrons' plasma energy is 6.88 eV (7.0 across c and 6.6 along c). The mean ε₁ first rises through zero at 4.65 eV, but with an ε₂ of 3.5 that is too damped to count as a plasmon. With such a loss a zero counts only if its width is under a fifth of its energy, and this one's width is 1.10 eV. The mean ε has no plasmon up to 24 eV.", "Up to 8 eV, the mean ε₂ of the transitions between bands has a local peak of 7.6 at 5.2 eV. It is already over 1 at 0.3 eV, the lowest energy that is looked at, so no onset is given.", "Between 0.5 and 5 eV, a small sphere of it in water absorbs with its most prominent peak at 4.28 eV, where its cross-section for each volume is 92 μm² per μm³ and ε is −1.7 + 4.1i. The sphere's plasmon needs ε₁ near −3.5 and a small ε₂."]}, "run_times": {"this_property": ["r²SCAN single point with independent-particle optics (7 atoms, 864 k-points, 100 bands, k·p interpolation between the k-points): 87 s on 4 vCPUs (AMD EPYC)."]}}